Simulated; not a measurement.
{"material": "Li(110) on TaN-ended Ta₂N(10−11) (ε-Fe₂N structure)", "family": "metal films on conducting carbides and nitrides", "design": {"metal": "Li(110)", "substrate": "Ta2N(10-11):TaN"}, "interface": "Li(110) on TaN-ended Ta₂N(10−11) (ε-Fe₂N structure)", "metal_structure": "bcc", "model": "A clean film on a clean face, at 0 K. It is strained to a common cell with at least six of its atoms to a layer, and never to a smaller one or a multiple of that, even where the two lattices match, so it usually meets the face at many different sites. The work of adhesion is the work to part them, or twice the metal's surface energy if that is less. The contact angle follows from it by the Young–Dupré equation.", "method": "r²SCAN+rVV10 with PAW at 450 eV, in the DFT code. The learned potential PET-MAD searched for the face's reconstruction and the film's placing, and DFT relaxed the lowest that it found, with the ceramic's lower half held and the film's outer layers rigid. There is no dipole correction. Each material's crystal and surface energy, and an insulator's band edges, were calculated once beforehand, and aren't among this design's timed runs.", "check_against_measurements": {"summary": "The work of adhesion was compared with published wetting, mostly read at second hand (Samsonov 1980, Xiao 1996, Nicholas 1998, Frage 2002, and others). Nearly all is of liquid drops, whose works were divided by 0.78, the median ratio of the liquids' measured tensions to the calculated surface energies. Only six pairs on these crystals were scored, too few for a verdict. Changes between Ag, Cu, Co and Ni on TiN were 0.89 J/m² off, against 1.68 for predicting none. The one change of substrate was 2.7 J/m² off, against a single doubtful angle for Co on ZrN, so the least change is supported only for a change of metal. On TiN and TiC, Ag, Cu, Co and Sn came out 0.5 to 1.2 J/m² too high. Pairs that reacted in the laboratory or were disputed were left out, though some are allowed here, such as Co on TiC. The angle was not scored, and the height is unchecked. Those six are all on the rock salt structure. Two that were found later, Cu on Mo₂C and Ag on Ti₂SnC, were missed by 0.1 and 0.2 J/m². The second was calculated to wet fully, so its value is just twice silver's surface energy. The other structures are unchecked, as are films of Sb, Bi and compounds.", "properties": {"work of adhesion": {"bar": "missed, with an error in a change of 1.30 J/m² where at most 0.45 was allowed, on 4 independent changes where 8 were needed", "least_change_taken_as_resolved": "1.5 J/m²"}}}, "warnings": ["This face's ending names its highest atoms, or an ionic crystal's highest cation, which needn't make up its whole outer plane."], "caution": "Some of these results are doubtful; see the notes after them.", "work_of_adhesion_J_per_m2": 1.1, "work_to_part_J_per_m2": 2.16, "work_to_part_before_sides_relax_J_per_m2": 2.65, "work_to_part_by_PET_MAD_J_per_m2": 2.05, "given_back_as_sides_relax_J_per_m2": {"film": 0.38, "ceramic": 0.11}, "contact_angle_degrees": 0, "metal_surface_energy_J_per_m2": 0.55, "ceramic_surface_energy_mean_of_both_faces_J_per_m2": 3.28, "first_layer_above_highest_ceramic_atom_angstrom": 1.44, "first_layer_to_nearest_ceramic_atom": {"Li–Ta": {"least_angstrom": 2.83, "mean_angstrom": 2.91, "film_atoms": 8, "film_atoms_near_the_least": 8, "near_means_within_angstrom": 0.35}, "Li–N": {"least_angstrom": 1.93, "mean_angstrom": 2.38, "film_atoms": 8, "film_atoms_near_the_least": 6, "near_means_within_angstrom": 0.35}}, "in_the_top_angstrom_of_a_cell_of_the_bare_face": "2 N and 2 Ta", "area_angstrom2": 70.9, "film_principal_strains": [0.0426, -0.0038], "angle_as_laid_between_film_shortest_in_plane_bond_and_face_shortest_repeat_degrees": 15.8, "k_mesh": [4, 3, 1], "crystals": ["Ta₂N is indexed in P-31m, with a = 5.279 Å, c = 4.921 Å, as DFT relaxed it. It started from the Materials Project's entry mp-1079438, which PET-MAD relaxed first."], "structure_relaxed_by_PET_MAD": {"cell_angstrom": [[-5.286, 4.913, 0.0], [-9.147, -4.913, 0.0], [0.0, 0.0, 28.779]], "elements": ["Ta", "Ta", "Ta", "Ta", "Ta", "Ta", "N", "N", "Ta", "Ta", "N", "N", "Ta", "Ta", "N", "N", "Ta", "Ta", "Ta", "Ta", "Ta", "Ta", "Ta", "Ta", "N", "N", "Ta", "Ta", "N", "N", "Ta", "Ta", "N", "N", "Ta", "Ta", "Ta", "Ta", "Ta", "Ta", "Ta", "Ta", "N", "N", "Ta", "Ta", "N", "N", "Ta", "Ta", "N", "N", "Ta", "Ta", "Li", "Li", "Li", "Li", "Li", "Li", "Li", "Li", "Li", "Li", "Li", "Li", "Li", "Li", "Li", "Li", "Li", "Li", "Li", "Li", "Li", "Li", "Li", "Li", "Li", "Li", "Li", "Li", "Li", "Li", "Li", "Li"], "positions_angstrom": [[-9.356, -3.283, 5.5], [-7.426, 1.63, 5.5], [-2.83, 2.124, 5.998], [-10.046, 2.124, 5.998], [-5.138, 3.947, 6.497], [-7.069, -0.966, 6.497], [-12.227, -0.848, 6.634], [-5.01, -0.848, 6.634], [-10.133, -0.786, 6.986], [-2.916, -0.786, 6.986], [-8.636, -2.254, 7.172], [-6.705, 2.659, 7.172], [-5.253, 1.096, 7.468], [-7.184, -3.817, 7.468], [-3.11, 1.212, 7.834], [-10.327, 1.212, 7.834], [-10.11, -3.59, 8.128], [-8.179, 1.324, 8.128], [-12.45, -1.741, 8.697], [-5.233, -1.741, 8.697], [-8.184, -1.52, 9.16], [-6.253, 3.393, 9.16], [-3.309, 0.354, 9.782], [-10.526, 0.354, 9.782], [-1.171, 0.46, 10.05], [-8.388, 0.46, 10.05], [-6.247, 0.562, 10.33], [-8.177, -4.349, 10.33], [-11.981, -0.945, 10.632], [-4.764, -0.944, 10.638], [-10.526, -2.484, 10.956], [-8.595, 2.428, 10.967], [-8.388, -2.405, 11.184], [-6.457, 2.508, 11.182], [-4.329, 2.646, 11.427], [-6.26, -2.27, 11.427], [-8.542, -0.44, 12.001], [-1.326, -0.435, 11.988], [-11.564, -0.164, 12.586], [-4.363, -0.158, 12.597], [-8.566, -3.252, 13.231], [-6.625, 1.65, 13.224], [-4.467, 1.789, 13.454], [-6.395, -3.132, 13.438], [-2.346, 1.818, 13.645], [-9.553, 1.786, 13.633], [-0.864, 0.292, 13.969], [-8.062, 0.27, 13.981], [-4.624, 3.741, 14.128], [-6.544, -1.199, 14.167], [-11.663, -1.15, 14.534], [-4.448, -1.181, 14.538], [-9.594, -1.018, 14.67], [-2.387, -1.029, 14.589], [-6.01, 2.866, 16.609], [-9.818, 2.88, 16.336], [-13.09, 2.566, 16.651], [-15.054, 0.961, 15.82], [-9.86, 5.661, 15.292], [-13.011, 5.848, 15.814], [-11.797, 0.752, 15.202], [-11.994, -1.653, 16.388], [-4.576, 2.095, 18.656], [-7.89, 2.121, 18.518], [-11.084, 1.086, 18.339], [-13.906, 0.121, 18.33], [-7.904, 4.882, 17.762], [-11.246, 4.441, 18.146], [-14.233, 4.448, 17.865], [-15.996, 2.598, 18.539], [-6.269, 3.456, 20.822], [-9.217, 2.842, 20.822], [-12.164, 2.228, 20.822], [-15.112, 1.614, 20.822], [-8.912, 5.913, 20.822], [-11.86, 5.298, 20.822], [-9.521, -0.229, 20.822], [-12.469, -0.843, 20.822], [-4.948, 2.228, 23.279], [-7.895, 1.614, 23.279], [-10.843, 0.999, 23.279], [-13.79, 0.385, 23.279], [-7.59, 4.684, 23.279], [-10.538, 4.07, 23.279], [-13.486, 3.456, 23.279], [-16.433, 2.842, 23.279]]}, "structure_relaxed_by_DFT": {"cell_angstrom": [[-5.286, 4.913, 0.0], [-9.147, -4.913, 0.0], [0.0, 0.0, 28.779]], "elements": ["Ta", "Ta", "Ta", "Ta", "Ta", "Ta", "N", "N", "Ta", "Ta", "N", "N", "Ta", "Ta", "N", "N", "Ta", "Ta", "Ta", "Ta", "Ta", "Ta", "Ta", "Ta", "N", "N", "Ta", "Ta", "N", "N", "Ta", "Ta", "N", "N", "Ta", "Ta", "Ta", "Ta", "Ta", "Ta", "Ta", "Ta", "N", "N", "Ta", "Ta", "N", "N", "Ta", "Ta", "N", "N", "Ta", "Ta", "Li", "Li", "Li", "Li", "Li", "Li", "Li", "Li", "Li", "Li", "Li", "Li", "Li", "Li", "Li", "Li", "Li", "Li", "Li", "Li", "Li", "Li", "Li", "Li", "Li", "Li", "Li", "Li", "Li", "Li", "Li", "Li"], "positions_angstrom": [[-9.356, -3.283, 5.5], [-7.426, 1.63, 5.5], [-2.83, 2.124, 5.998], [-10.046, 2.124, 5.998], [-5.138, 3.947, 6.497], [-7.069, -0.966, 6.497], [-12.227, -0.848, 6.634], [-5.01, -0.848, 6.634], [-10.133, -0.786, 6.986], [-2.916, -0.786, 6.986], [-8.636, -2.254, 7.172], [-6.705, 2.659, 7.172], [-5.253, 1.096, 7.468], [-7.184, -3.817, 7.468], [-3.11, 1.212, 7.834], [-10.327, 1.212, 7.834], [-10.11, -3.59, 8.128], [-8.179, 1.324, 8.128], [-12.45, -1.741, 8.697], [-5.233, -1.741, 8.697], [-8.184, -1.52, 9.16], [-6.253, 3.393, 9.16], [-3.309, 0.354, 9.782], [-10.526, 0.354, 9.782], [-1.171, 0.46, 10.05], [-8.388, 0.46, 10.05], [-6.246, 0.562, 10.308], [-8.176, -4.347, 10.308], [-11.985, -0.967, 10.609], [-4.768, -0.969, 10.612], [-10.523, -2.498, 10.942], [-8.593, 2.414, 10.944], [-8.395, -2.413, 11.17], [-6.462, 2.499, 11.165], [-4.329, 2.635, 11.412], [-6.262, -2.279, 11.417], [-8.556, -0.452, 11.981], [-1.345, -0.45, 11.971], [-11.611, -0.186, 12.552], [-4.405, -0.189, 12.56], [-8.579, -3.263, 13.179], [-6.64, 1.638, 13.17], [-4.503, 1.77, 13.418], [-6.436, -3.148, 13.418], [-2.386, 1.812, 13.595], [-9.598, 1.8, 13.586], [-0.869, 0.297, 13.951], [-8.069, 0.287, 13.956], [-4.666, 3.735, 14.119], [-6.583, -1.201, 14.17], [-11.715, -1.171, 14.524], [-4.504, -1.189, 14.55], [-9.652, -0.994, 14.554], [-2.449, -1.0, 14.509], [-6.074, 2.858, 16.542], [-9.852, 2.88, 16.322], [-13.228, 2.604, 16.612], [-15.12, 0.96, 15.801], [-9.934, 5.645, 15.297], [-13.042, 5.865, 15.773], [-11.86, 0.731, 15.235], [-11.992, -1.724, 16.352], [-4.657, 2.1, 18.61], [-7.892, 2.126, 18.522], [-11.205, 1.162, 18.32], [-13.965, 0.099, 18.294], [-7.983, 4.89, 17.779], [-11.338, 4.427, 18.101], [-14.352, 4.573, 17.798], [-16.055, 2.629, 18.563], [-6.272, 3.46, 20.769], [-9.22, 2.846, 20.769], [-12.167, 2.232, 20.769], [-15.115, 1.618, 20.769], [-8.915, 5.917, 20.769], [-11.863, 5.302, 20.769], [-9.524, -0.225, 20.769], [-12.472, -0.839, 20.769], [-4.95, 2.232, 23.226], [-7.898, 1.618, 23.226], [-10.846, 1.003, 23.226], [-13.793, 0.389, 23.226], [-7.594, 4.688, 23.226], [-10.541, 4.074, 23.226], [-13.489, 3.46, 23.226], [-16.436, 2.846, 23.226]]}, "work_of_adhesion_is_capped": "The calculated work to part is larger than the metal's own work of cohesion, so the work of adhesion is the latter. The work to part is the interface's, and a margin of under about 0.1 J/m² doesn't settle which would break first.", "notes_on_the_results": {"warnings": ["The first layer's atoms have moved sideways against one another by 1.0 Å in rms, so that layer has turned or rearranged under the rest of the film, and the results are for that structure. In PET-MAD this placing takes 2.05 J/m² to part, against a median of 2.05 for all 16."]}, "run_times": ["search of a film's placings with PET-MAD (86 atoms): 79 s on 16 vCPUs (Intel Xeon).", "r²SCAN+rVV10 relaxation of a slab, 6 runs (32 to 86 atoms): 20 to 257 s each on 16 vCPUs (AMD EPYC, Intel Xeon)."]}